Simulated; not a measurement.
{"formula": "C12H28O4P2S4", "space_group": "P-1", "property": "effective masses", "method": {"name": "r²SCAN+rVV10 without spin–orbit coupling or phonons, as the bare bands' conductivity masses, averaged over each edge's carriers at 300 K", "program": "The DFT code and BoltzTraP2 26.3.1"}, "notes": ["A carrier's mass is the harmonic mean over directions.", "The distance to the next band is the least at one k-point, among the states within 0.1 eV of the edge.", "A density-of-states mass gives the effective density of states at 300 K, and can lie under the conductivity mass where a band isn't parabolic.", "Values are capped at 50 mₑ. A heavier mass is only rough, and the interpolation's noise can make it far too light.", "Coordinates of k are in the reciprocal axes of the conventional cell.", "The remaining notes are on the crystal's structure and ground state.", "In a crystal of molecules, the gap in r²SCAN+rVV10 was typically 35 to 45% narrower than by G₀W₀ in our tests."], "structure": {"cell": {"a": 7.889, "b": 8.214, "c": 8.447, "alpha": 97.42, "beta": 111.36, "gamma": 94.64}, "sites": [["C", "2i", 0.1355, 0.0225, 0.3889], ["C", "2i", 0.1274, 0.4265, 0.8204], ["C", "2i", 0.2217, 0.6273, 0.6536], ["C", "2i", 0.2613, 0.2295, 0.2488], ["C", "2i", 0.2477, 0.5823, 0.828], ["C", "2i", 0.2634, 0.0595, 0.2982], ["H", "2i", -0.0052, 0.035, 0.3078], ["H", "2i", -0.0175, 0.4372, 0.7534], ["H", "2i", 0.0791, 0.6452, 0.5864], ["H", "2i", 0.1225, 0.2441, 0.1656], ["H", "2i", 0.1397, 0.8974, 0.4192], ["H", "2i", 0.1485, 0.4025, 0.9498], ["H", "2i", 0.1777, 0.1105, 0.5094], ["H", "2i", 0.1624, 0.3212, 0.7511], ["H", "2i", 0.2548, 0.5275, 0.5759], ["H", "2i", 0.3062, 0.3232, 0.3651], ["H", "2i", 0.3108, 0.7408, 0.666], ["H", "2i", 0.3539, 0.2503, 0.1818], ["H", "2i", 0.3925, 0.5733, 0.8995], ["H", "2i", 0.4036, 0.042, 0.3766], ["P", "2i", 0.3261, 0.806, 0.1107], ["O", "2i", 0.1964, 0.721, 0.9226], ["O", "2i", 0.201, 0.9379, 0.1366], ["S", "2i", 0.4194, 0.6697, 0.2844], ["S", "2i", 0.4391, 0.0706, 0.9022]], "relaxed_in": "r²SCAN+rVV10", "starting_structure": "a measured one from the Crystallography Open Database"}, "values": {"electron_mass_mₑ": "over 50", "electron_masses_by_direction_mₑ": {"at 18° from a": 43, "at 7° from [1−11]": "over 50", "at 21° from [011]": "over 50"}, "electron_density_of_states_mass_mₑ": 17, "effective_density_of_conduction_states_at_300_K_per_cm3": 1.7e+21, "conduction_bottom_at": "near k = (0.06, −0.12, 0.33)", "distance_to_the_next_conduction_band_eV": 1.21, "hole_mass_mₑ": "over 50", "hole_masses_by_direction_mₑ": {"at 8° from [11−1]": "over 50", "at 22° from the normal to the bc plane": "over 50", "at 12° from [011]": "over 50"}, "hole_density_of_states_mass_mₑ": 20, "effective_density_of_valence_states_at_300_K_per_cm3": 2.2e+21, "valence_top_at": "zone-boundary point k = (0, 0, 0.5)", "distance_to_the_next_valence_band_eV": 0.36}, "ground_state": {"method": "r²SCAN+rVV10", "program": "dft", "energy_above_hull_meV_per_atom": 67, "magnetic_order": "none"}, "notes_on_the_results": {"notes": ["Electrons, whose edge lies at a point near k = (0.06, −0.12, 0.33): 42.6 mₑ at 18° from a, 55 at 7° from [1−11] and 130 at 21° from [011], with a harmonic mean of 61. Their density-of-states mass, with all bands and valleys, is 16.7 mₑ. At the edge's own wavevector, the next band lies 1.27 eV higher. Among the states within 0.1 eV of the edge, that vertical distance falls to about 1.21 eV.", "The valence band comes within 0.02 eV of its top at a point near k = (0.06, −0.12, 0.33) too.", "Holes, whose edge lies at the zone-boundary point k = (0, 0, 0.5): 78 mₑ at 8° from [11−1], 150 at 22° from the normal to the bc plane and 230 at 12° from [011], with a harmonic mean of 130. Their band comes within 0.02 eV of that edge at a point near k = (0.06, −0.12, 0.33), where the gap counts as direct. Their density-of-states mass, with all bands and valleys, is 19.6 mₑ. At the edge's own wavevector, the next band lies 0.41 eV lower. Among the states within 0.1 eV of the edge, that vertical distance falls to about 0.36 eV.", "The remaining notes are on the crystal's structure and ground state.", "Its volume ends 5% smaller than in the measured structure from which it began. The calculation leaves out thermal and zero-point expansion."], "on_the_method": {"known_error": "We have no test on crystals of molecules or on bands as narrow as its electrons' and holes', whose masses depend strongly on the functional, and whose real carriers often hop as small polarons."}}, "run_times": {"this_property": ["r²SCAN+rVV10 single point with band energies, 5 runs (50 atoms, 3×3×3 k-mesh): from 12 s (bands at 2 k-points) to 70 s (bands at 320 k-points) on 16 vCPUs, summing to 2.2 min.", "BoltzTraP2, band interpolation and Boltzmann transport (50 atoms, 3 bands, 61 irreducible k-points): 3 s on 4 vCPUs (AMD EPYC).", "Together these used 36 vCPU-minutes."]}}